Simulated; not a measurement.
{"material": "amorphous Si₈₇Mg₁₃ oxynitride with 66% N", "nominal_atomic_percent": {"Mg": 5.4, "N": 38.57, "O": 19.87, "Si": 36.16}, "how_its_cells_were_made": "The learned potential PET-MAD-S 1.6 cooled 6 melts of about 100 atoms (starting temperature 3600 to 4100 K) at 80 to 90 K/ps, with its pressure corrected to DFT's, to 45% of their starting temperature, and then to 300 K in a few ps. VASP, in r²SCAN+rVV10 without spin, then relaxed each glass's atoms and volume at 0 K. Springs kept the hot anions from pairing. So fast a quench leaves more disorder than a real glass has, and the composition may really crystallise or unmix.", "cells": 6, "density": {"method": "The volume that VASP's r²SCAN+rVV10 gave after the learned potential's quench.", "known_error": "It was 4% from the measured density (root mean square) in 45 oxide glasses and dense films.", "g_per_cm3": 2.87}, "thermal_conductivity": {"method": "Calculated by the harmonic theory of Allen and Feldman, in r²SCAN+rVV10 without spin, by our plane-wave PAW DFT code. That relaxed each cell's atoms again at its volume, to 0.003 eV/Å, and found its force constants by perturbation theory, at 500 eV and Γ. They were interpolated to 4×4×4 wavevectors, with the long-ranged forces of the Born charges. A mode's diffusivity sums its couplings to the others by the heat flux, and we gave that sum's delta function a Gaussian's standard deviation of 1.6 to 1.7 meV, which is four spacings of the lower half of the modes. The modes have Bose–Einstein statistics, and the structure is frozen at every temperature. Anharmonicity, the long free paths of sound waves, any electrons' heat and a film's interfaces are left out.", "known_error": "It usually reads low, and it failed its check on films. For about 55 bulk oxide glasses at room temperature, it gave a median 0.8 of the measured value, and 0.65 to 1.1 for eight in ten. About a quarter of those were measured as diffusivities, which we multiplied by our own heat capacities. For 19 oxide and nitride films the median was 0.8 too, but that range was 0.5 to 1.6, and it predicted the changes between one laboratory's films no better than assuming none. In–Zn and In–Ga–Zn oxides read 0.45 to 0.75, and no oxide of Hf or Zr could be checked. Other temperatures are nearly unchecked, and the cold values can be much lower still, as Si₃N₄'s was at 100 K.", "numerical_tests": "In tests on three to fourteen oxide cells each, other k-points, a higher cutoff or HSE06 moved the value at 300 K by under 2%. Twice the atoms moved Al₂O₃'s by 2%, and SiO₂'s by −1 ± 8%. VASP's force constants, with our own sum, agreed within 3% in two cells.", "cautions": ["Some of these results are doubtful; see the notes after them."], "at_300_k_w_per_m_k": 1.25, "its_standard_error_over_the_cells": 0.03, "by_cell_at_300_k_w_per_m_k": {"1": 1.15, "2": 1.26, "3": 1.2, "4": 1.23, "5": 1.34, "6": 1.3}, "thermal_diffusivity_at_300_k_mm2_per_s": 0.602, "by_temperature_w_per_m_k": {"100 K": 0.482, "150 K": 0.761, "200 K": 0.972, "250 K": 1.13, "300 K": 1.25, "400 K": 1.4, "500 K": 1.5, "600 K": 1.56}, "notes_on_the_results": {"cautions": ["In cells 2, 3, 4, 5 and 6, halving or doubling the Gaussian changes the value at 100 K by 11 to 12%."]}}, "minimum_thermal_conductivity": {"method": "Cahill and Pohl's formula, for comparison, with the speeds of sound from Voigt's averages of VASP's r²SCAN+rVV10 elastic constants. For those a learned potential proposed how the ions follow a strain.", "known_error": "For about 75 oxides and nitrides, the value at 300 K was a median 1.0 times the measured one, and 0.7 to 1.6 for eight in ten. Such cells' Young's moduli average about a fifth under the measured ones, so the speeds are probably a tenth low.", "longitudinal_and_transverse_speeds_km_per_s": [8.81, 5.05], "at_300_k_w_per_m_k": 1.5, "at_high_temperature_w_per_m_k": 2.1}, "thermodynamics": {"method": "Our harmonic sums over the same r²SCAN+rVV10 modes of our DFT code, at constant volume.", "known_error": "They weren't checked against measurements. They leave out anharmonicity, expansion, the glass transition and the configurational entropy.", "heat_capacity_j_per_g_k": {"100 K": 0.198, "150 K": 0.355, "200 K": 0.497, "250 K": 0.618, "300 K": 0.72, "400 K": 0.872, "500 K": 0.973, "600 K": 1.04}, "vibrational_entropy_at_300_k_j_per_k_and_mole_of_atoms": 11.5, "zero_point_energy_mev_per_atom": 106.0}, "vibrations": {"method": "Our sums over the same harmonic r²SCAN+rVV10 modes and Allen–Feldman diffusivities of our DFT code, with the cells pooled. A participation ratio is 1 where all atoms share a mode's energy equally.", "known_error": "They weren't checked against measurements. In four cells of various glasses, VASP's wavenumbers agreed within about 5 cm⁻¹ (root mean square). So small a cell describes the lowest band poorly, and overstates a localised mode's participation ratio.", "columns": ["per cent of the modes", "their mean diffusivity in mm²/s", "per cent of the conductivity at 300 K", "their mean participation ratio at Γ", "per cent of the infrared intensity at Γ, by the Born charges of every cell"], "by_wavenumber_per_cm": {"0 to 100": [1.7, 1.667, 8.2, 0.22, 0.2], "100 to 200": [9.2, 0.862, 21.7, 0.4, 0.9], "200 to 300": [12.6, 0.712, 22.9, 0.44, 1.9], "300 to 400": [13.6, 0.635, 19.7, 0.49, 3.8], "400 to 500": [12.0, 0.525, 12.5, 0.48, 7.1], "500 to 600": [8.6, 0.427, 6.1, 0.42, 6.2], "600 to 700": [7.4, 0.327, 3.3, 0.34, 6.1], "700 to 800": [8.0, 0.233, 2.0, 0.29, 13.4], "800 to 900": [7.7, 0.216, 1.4, 0.23, 20.1], "900 to 1000": [7.0, 0.204, 0.9, 0.17, 18.5], "1000 to 1100": [6.6, 0.254, 0.8, 0.19, 13.5], "1100 to 1200": [4.1, 0.216, 0.3, 0.11, 5.5], "1200 to 1300": [1.1, 0.155, 0.0, 0.05, 2.2], "1300 to 1400": [0.3, 0.022, 0.0, 0.02, 0.6]}}, "dielectric_response": {"method": "Perturbation theory in r²SCAN+rVV10 by our DFT code, on a shifted 2×2×2 mesh, with the ions' part from the harmonic modes at Γ. One soft mode can dominate that part in a cell, so these are medians over every cell.", "known_error": "These weren't themselves checked against measurements. In 356 oxide cells both constants were a median 2% above those of a method in VASP, whose static constant erred by about 25% against measured oxides. That one was 1.6 to 1.8 times too high for five of nine films with much La or Zr, and only 0.4 to 0.6 of the four highest measured constants, those of Nb₂O₅, SrTa₂O₆, LaLuO₃ and a bismuth borate.", "electronic_dielectric_constant": 3.44, "static_dielectric_constant": 7.87, "mean_born_charges_e": {"Mg": 2.11, "N": -2.29, "O": -1.98, "Si": 3.22}}, "run_times": ["r²SCAN+rVV10 relaxation, perturbation theory with a field and Allen–Feldman sums in our DFT code, 6 runs (99 to 103 atoms): 346 to 407 s each on 16 vCPUs (AMD EPYC)."]}